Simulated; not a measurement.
{"formula": "CrIrTe4", "space_group": "C2/m", "property": "Bader charges", "method": {"name": "r²SCAN+rVV10, with Bader's analysis of the density", "program": "our DFT code", "known_error": "In our tests on over 100 crystals, our DFT code's and VASP's mean charges of an element differed by 0.01 e in the median, and by about 0.3 e at most, in perchlorates, where our DFT code's match a calculation with all the electrons."}, "notes": ["Sites are numbered by element in the order of the structure's list, and are given only where an element's atoms differ by 0.05 e or more.", "A Bader charge is not an oxidation state: in a salt it's usually smaller, and in an alloy it also counts how the atoms share the space.", "Our own script averages the atoms' charges, and gives any maximum of the density on a bond between two like atoms of a non-metal or metalloid to those atoms.", "Electrons between the atoms, as in an electride, count as an atom's unless the density has a maximum there.", "The values leave out spin–orbit coupling.", "The remaining notes are on the crystal's structure and ground state.", "r²SCAN+rVV10 can give a metal moments that are too large, or that the real one lacks, and can choose the wrong order."], "structure": {"cell": {"a": 13.281, "b": 3.938, "c": 6.677, "beta": 120.06}, "sites": [["Cr", "2a", 0, 0, 0], ["Ir", "2d", 0, 0.5, 0.5], ["Te", "4i", 0.126, 0, 0.4677], ["Te", "4i", 0.3713, 0, 0.0385]], "relaxed_in": "r²SCAN+rVV10", "starting_structure": "a calculated one from the Alexandria database"}, "values": {"mean_charges_e": {"Cr": 0.91, "Ir": -0.37, "Te": -0.13}, "charges_of_unlike_sites_e": {"Te1": -0.03, "Te2": -0.24}, "mean_basin_volumes_Å3": {"Cr": 12.1, "Ir": 20.1, "Te": 29.7}}, "ground_state": {"method": "r²SCAN+rVV10", "program": "our DFT code", "energy_above_hull_meV_per_atom": 66, "magnetic_order": "antiferromagnetic"}, "run_times": {"this_property": ["Our DFT code, r²SCAN+rVV10 single point with Bader charges (12 atoms, 384 k-points, spin-polarised): 55 s on 16 vCPUs (AMD EPYC)."]}}